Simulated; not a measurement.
{"formula": "U2PuO6", "space_group": "Immm", "property": "magnetic ordering temperature, exchange couplings and magnons", "method": {"name": "r²SCAN+U (U = 1 eV on uranium and 1 eV on Pu) fit to collinear orders' energies, with a classical Monte Carlo", "program": "The DFT code and UppASD 6.0.2", "known_error": "Our tests had too few crystals with such spins to give its error."}, "notes": ["Because of the f moments of Pu and U, none of the figures below is given as a value.", "The couplings are from the energies of collinear orders, with the relaxed crystal held. 28 runs were made, in cells of up to 18 atoms. The k-meshes have 72 to 144 points. The order's distortion, which is averaged out of the structure, is left out of these runs too. It lowers the calculated order, so the model can understate that order's stability and its ordering temperature.", "The Curie–Weiss temperature is much rougher than an ordering temperature, and can have the wrong sign where couplings compete.", "With a U the couplings and magnons may still be too strong. Classical spins order too low, which can hide that in the temperature.", "The remaining notes are on the crystal's structure and ground state.", "The ground state's moments on uranium and plutonium are the spins alone, without the orbital moments that spin–orbit coupling brings. The real moments on uranium and plutonium, and their order, may be quite different, or they may vanish.", "In our tests on UO₂, CeO₂ and CeF₃, the gap in r²SCAN+U was about 1 to 3 eV too narrow (against the measured gaps in Chen and Kaltsoyannis, J. Phys. Chem. C 126, 11426, 2022; Lukens et al., Chemical Science, 2023; and Itoh et al., Journal of Luminescence, 2009).", "r²SCAN+U can choose the wrong magnetic order, or give one to a crystal that really has none."], "caution": "Some of these results are doubtful; see the notes after them.", "structure": {"cell": {"a": 3.799, "b": 5.47, "c": 11.708}, "sites": [["U", "4i", 0, 0, 0.3347], ["Pu", "2a", 0, 0, 0], ["O", "4h", 0, 0.253, 0.5], ["O", "8l", 0, 0.253, 0.1659]], "relaxed_in": "r²SCAN+U (U = 1 eV on uranium and 1 eV on Pu)", "starting_structure": "a calculated one from the Alexandria database"}, "values": {"neel_temperature_K": null}, "ground_state": {"method": "r²SCAN+U", "program": "dft", "energy_above_hull_meV_per_atom": 6, "magnetic_order": "antiferromagnetic"}, "notes_on_the_results": {"notes": ["They are fitted to E = −Σ J e·e over pairs of unit vectors, so a positive J favours parallel spins. There are 17 couplings, out to 7.7 Å, which take in those of longer bonds. Of the couplings, 9 are too small to tell from none, and taken as none. The fit has no separate term for 4 bonds within that reach, the shortest at 6.61 Å, so their couplings are either missing or taken in by others. The model lacks a coupling between spins two steps apart along a row of neighbours, at 7.6 Å, which no order in a merely doubled cell can show. The fit misses the energies by 0.82 meV per spin, where those energies span 26 meV per spin. With only 7 of the couplings it misses by 1.6, so the others may be standing in for something else, and the results are rough. The spins are U 2.0 and Pu 4.0 μB, by the orders' net moments. Spin–orbit coupling is left out, and the functional describes the f moments of Pu and U badly, so what follows may be far from the truth.", "The chief couplings in meV, each with the first atom's number of such neighbours and how their spins lie: Pu–Pu +3.1 (2 at 3.80 Å, parallel), −2.0 (2 at 5.47 Å, opposed); U–Pu +2.3 (4 at 3.85 Å, half opposed), +9.8 (1 at 3.92 Å, parallel), +0.9 (2 at 5.46 Å, parallel), −0.7 (2 at 6.73 Å, opposed); U–U −4.6 (1 at 3.87 Å, opposed), +0.50 (4 at 7.70 Å, parallel).", "All of one atom's couplings add up to: U +19.5, Pu +36.1 meV. In such a sum each counts as positive where it favours this order. In the model, parallel spins lie 0.19 meV per spin above this order, with the structure held.", "In the model this order is stable against every small turn, so no spiral, canting or other order lies lower. But the coupling that the model lacks, two steps along a row, can turn such an order into a spiral, and usually lowers the ordering temperature. So a spiral isn't ruled out for the crystal.", "In a classical Monte Carlo (UppASD) it orders at 53 K, against 105 K in mean field. The Curie–Weiss temperature is +101 K for these classical spins.", "Magnons, by UppASD's linear spin-wave theory without anisotropy: their band is 33 meV wide, and a softer mode lies below the long waves, so no speed is given for them.", "With the same couplings, quantum spins that all had one S would have mean-field and Curie–Weiss temperatures (S + 1)/S times as large as these classical ones. But the model's moments differ in size, and if the real spins do too, no such factor holds.", "The remaining notes are on the crystal's structure and ground state.", "An order of the f orbitals strains the crystal by up to 0.3% and shifts atoms by up to 0.03 Å, which is averaged out in the structure that is given."]}, "run_times": {"this_property": ["r²SCAN+U single point, 19 runs (18 atoms, spin-polarised): from 33 s to 10 min (both of those: 72 k-points) on 16 vCPUs, summing to 68 min.", "r²SCAN+U single point, 9 runs (spin-polarised): from 2.1 min (9 atoms, 144 k-points) to 14 min (18 atoms, 72 k-points) on 4 vCPUs (Intel Xeon), summing to 54 min.", "r²SCAN+U single point, with its SCF unconverged (18 atoms, 72 k-points, spin-polarised): 3.5 min on 16 vCPUs (Intel Xeon).", "UppASD, classical Heisenberg Monte Carlo temperature scan with the model's ground state and spin waves (6 spins and 50 couplings per cell, supercells of some thousands of spins): 20 s on 16 vCPUs (Intel Xeon).", "Together these used 23 vCPU-hours."]}}